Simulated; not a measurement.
{"formula": "Cr3Rh3Ir2", "space_group": "Immm", "property": "plasma frequency and Fermi velocity", "method": {"name": "r²SCAN", "program": "The DFT code and BoltzTraP2 26.3.1", "known_error": "In our tests on 28 metals, its plasma frequencies missed the measured ones by 13% in the median and were mostly too high, most of all in the magnets Fe and FeSn, at 1.7 and 2.6 times the measured."}, "notes": ["BoltzTraP2 interpolated the bands from 1972 irreducible k-points. The sums over the Fermi surface are at 300 K, without spin–orbit coupling. The plasma frequency is Drude's, unscreened. All electrons are taken to have one mean free path λ, which isn't calculated. Correlations that make electrons heavier are left out.", "These are the figures of the magnetic order that is given, and can change much with that order.", "The remaining notes are on the crystal's structure and ground state.", "r²SCAN puts the magnetic metals Cr, Fe and Co too low in energy beside many of their compounds, so one that has been made can seem unstable, most of all where that element is among its competing phases.", "r²SCAN can give a metal moments that are too large, or that the real one lacks, and can choose the wrong order.", "r²SCAN's large moments on Cr made several metals' volumes over 5% too large in our tests."], "structure": {"cell": {"a": 3.759, "b": 3.819, "c": 15.276}, "sites": [["Cr", "2a", 0, 0, 0], ["Cr", "4j", 0.5, 0, 0.3732], ["Rh", "2c", 0.5, 0.5, 0], ["Rh", "4j", 0.5, 0, 0.125], ["Ir", "4i", 0, 0, 0.2515]], "relaxed_in": "r²SCAN", "starting_structure": "a calculated one from the Alexandria database"}, "values": {"plasma_frequency_eV": 4.65, "rms_fermi_velocity_1e5_m_per_s": 3.75, "resistivity_times_mean_free_path_1e-16_ohm_m2": 9.48, "lowest_plasma_frequency_eV": 3.75, "highest_plasma_frequency_eV": 5.1, "resistivity_times_mean_free_path_along_best_axis_1e-16_ohm_m2": 8.0, "resistivity_times_mean_free_path_along_worst_axis_1e-16_ohm_m2": 13.6, "spin_polarisation_of_current_percent": 11}, "ground_state": {"method": "r²SCAN", "program": "dft", "energy_above_hull_meV_per_atom": 46, "magnetic_order": "ferrimagnetic"}, "notes_on_the_results": {"notes": ["The plasma frequency is 5.10 eV along b, 4.97 along a and 3.75 along c, with a root mean square of 4.65.", "The resistivity times λ is 8.00 × 10⁻¹⁶ Ω m² along b, 8.47 along a and 13.6 along c, with a harmonic mean of 9.48.", "The mean plasma frequency is 3.47 eV for the majority spin and 3.10 eV for the minority spin, which add in squares. In these sums the two spins have 0.44 and 0.37 states per eV and atom, with root-mean-square velocities of 3.78 and 3.71 × 10⁵ m/s. With one relaxation time, the current's spin polarisation is 11%, in favour of the majority spin."]}, "run_times": {"this_property": ["r²SCAN single point with band energies, 11 runs (8 atoms, 800 k-points, spin-polarised): from 13 s (bands at 128 k-points) to 49 s (bands at 320 k-points) on 16 vCPUs, summing to 4.5 min.", "BoltzTraP2, band interpolation and Boltzmann transport, 4 runs (8 atoms, 19 bands): from 8 s (128 irreducible k-points) to 34 s (1,972 irreducible k-points) on 4 vCPUs (AMD EPYC), summing to 64 s.", "Together these used 75 vCPU-minutes."]}}